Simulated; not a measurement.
{"film": "amorphous In–Ga–Zn oxide (In:Ga:Zn = 3:1:1)", "defect": "one added H", "method": "Plane-wave PAW DFT in VASP 6.6.1, with the potentials In_d, Ga_d_GW, Zn, O and H, at 450 eV, in a periodic amorphous cell of about 72 metal atoms, made self-consistent at the one k-point (¼, ¼, ¼). Each run begins with a rough one in PBEsol, which in a charged cell gives a BRMIX warning, as it starts from neutral atoms. Every run is a single point at a structure that r²SCAN relaxed in our DFT code, in a cell that a learned potential had quenched. A defect's structure is a minimum from a search about one site. It needn't be the lowest there, nor its charge the stable one. The cell has one defect for about 100 O, and a uniform background cancels any charge. Its O are matched to the perfect film's by the least movement, which also names any vacant site, and a distance from the defect is from the nearest of that site and its H. r²SCAN and LAK are meta-GGAs, and HSE06 is a screened hybrid. A shift is a core electron's binding energy, as XPS sees it, less its element's mean in the perfect cell. An initial-state shift has no hole, and is that of the depth of r²SCAN's 1s level, for the metals too. A shift with the hole comes from the cost in total energy of taking an electron from one atom's O 1s, In 3d, Ga 2p or Zn 2p shell and out of the cell, while the valence electrons relax, without spin, and the atoms and the other core electrons are held. That cost less the 1s level's depth is set against its mean over eight O, or two atoms of that metal, drawn at random from the perfect cell, and the difference is added to the initial-state shift. A defect's cell is aligned with the perfect one on the levels of the half of the atoms that lie furthest from the defect. The atoms described are any hydroxyl's O, the nearest metal to any H on metal and, where electrons are trapped, the nearby metal or pair of metals whose spheres gain most s electrons in r²SCAN. Beside an H, those must also match the metals that hold the electrons in our DFT code. If that leaves no O or no metal, the most changed one is added, which is that within 4 Å whose 1s level the defect moves most, up or down. In, Ga and Zn count as bonded to O within 2.65, 2.35 and 2.5 Å, and to H within 2.45, 2.2 and 2.25, and H to O within 1.3.", "film's_making": "The film is modelled by 8 cubic, periodic and stoichiometric cells of 168 atoms, with no surface and no hydrogen of their own. A learned potential cooled each from a melt, at 10 K/ps from 1,900 to 700 K, at no pressure. r²SCAN relaxed the cells to zero pressure, though a cube keeps a shear stress of about 1 GPa, and aged them: it put a vacancy (neutral, and +2) or a proton at each O, or a hydride beside each metal atom, relaxed, undid that and relaxed again, and kept any form that was over 0.04 eV lower with no O–O or metal–metal bond. A wider search can still find lower ones. A sputtered or ALD film isn't made so, and its structure may differ.", "known_errors": "An initial-state shift can have the wrong sign beside a defect: in our first 450 or so defects, r²SCAN's hole added 0.4 to 1.0 eV at a hydroxyl, and took 0.3 to 1.0 eV from a metal with trapped electrons, 0.2 ± 0.1 from a hydride's metal and 0.1 ± 0.2 from an O beside a vacancy. Beside a charged defect that was alone, with no free carriers, the shifts would be roughly 0.2 eV higher for each positive charge and lower for each negative one, which can be 100% of them, and that isn't added. The few drawn atoms leave the zero of the shifts with a hole unsure by about 0.04 eV, or 8% of a shift of 0.5 eV. In five defects' cells, a cutoff of 600 eV or four k-points moved r²SCAN's shifts by at most 0.01 eV, or 2% of their mean size. Between gases, such shifts were within about 5% of those of PySCF with all electrons, though each metal had only two or three gases. No larger cell was tried, and no second code has repeated a film.", "lab_check": "Against hydroxyls' measured O 1s shifts in eight crystalline hydroxides and oxyhydroxides, r²SCAN's were 14% (0.16 eV) off on average, mostly too small, which passes our bar of 25%. LAK's and HSE06's were 12% off. In amorphous InGaZnO₄, ZnGa₂O₄ and ZnAl₂O₄, seven separations of O 1s from a metal's line, less the same in that metal's own oxide, were 92% (0.23 eV) off in r²SCAN, which misses that bar, though the sources themselves scatter by 0.1 to 0.3 eV. The shifts of metal–metal bonds in GaSe and InSe had the right sign and were 33% too small, but are too few for a test. No shift at a vacancy or a hydride was checked.", "series": "XPS shifts: added H atoms in amorphous In–Ga–Zn oxide (In:Ga:Zn = 3:1:1)", "cell": {"name": "cell 5, site 99", "atoms_with_no_defect": "In42 Ga14 Zn14 O98", "side_Å": 13.07, "film's_density_g/cm³": 6.27}, "charge": "−1", "hydrogen_is": "a hydroxyl", "atoms_within_4_Å_of_the_defect_or_described_below,_by_their_numbers_in_this_cell,_xyz_in_Å": "H 168: 0.00 0.00 0.00; O 137: 0.31 -0.54 0.75; O 89: -0.44 1.77 -0.50; Zn 61: 2.14 -1.00 0.18; O 112: -0.08 -0.59 -2.36; O 99: 2.16 0.71 -1.11; In 35: -1.29 1.66 1.49; Ga 44: -0.61 1.20 -2.24; In 39: -1.10 -2.11 1.23; O 101: -2.32 -0.17 1.38; In 34: 1.54 2.47 0.02; In 2: 1.06 -0.31 3.23; O 81: 2.72 -0.99 2.00; In 40: 2.06 -0.74 -2.82; O 122: -0.41 1.20 3.37; O 110: -2.27 -2.76 -0.42; O 138: 0.29 3.17 1.70; O 140: 2.79 -1.95 -1.28; O 152: -0.09 -1.98 3.10; O 111: 0.03 -3.79 0.55; In 38: -1.60 -1.79 -3.06; In 30: -4.04 0.64 -1.93; Zn 62: -4.15 0.00 0.59", "about_this_form": ["Its H is bonded as at charge +1, and metals nearby trap the two further electrons. Except in Ga-rich films with no In, such forms nearly always lie over their site's form at +1 in HSE06, even with the Fermi level at the conduction edge.", "The film doesn't go back once this defect is undone, so its changes include a lasting rearrangement."], "atoms": [{"line": "O 1s of atom 137", "is": "a hydroxyl's O", "neighbours_(and_how_many_O_each_metal_has)": "Zn at 1.97 Å (4 O), In at 2.17 Å (6 O), In at 2.60 Å (6 O); H at 0.975 Å", "from_the_defect_Å": 0.98, "in_the_perfect_film": "Zn at 1.93 Å (4 O), In at 2.15 Å (5 O), In at 2.22 Å (6 O), In at 2.26 Å (6 O)", "moved_from_there_Å": 0.51, "initial-state_shift_in_r²SCAN_eV": 0.54, "of_which_the_change_from_the_perfect_film_eV": 0.88, "shift_with_the_hole_eV": {"r²SCAN": 1.23, "LAK": 1.36, "HSE06": 1.22}}, {"line": "In 3d of atom 30", "is": "a metal with a share of the trapped electrons", "neighbours": "O at 2.09, 2.15 and 2.17 Å; nearest metal Zn at 2.60 Å", "from_the_defect_Å": 4.52, "in_the_perfect_film": "O at 2.03, 2.04, 2.06, 2.19 and 2.48 Å; nearest metal Ga at 3.03 Å", "moved_from_there_Å": 0.52, "s_electrons_gained_in_r²SCAN": 0.15, "initial-state_shift_in_r²SCAN_eV": 0.15, "of_which_the_change_from_the_perfect_film_eV": 0.12, "shift_with_the_hole_eV": {"r²SCAN": -0.28, "LAK": -0.31, "HSE06": -0.3}}, {"line": "Zn 2p of atom 62", "is": "a metal with a share of the trapped electrons", "neighbours": "O at 2.00, 2.02 and 2.07 Å; nearest metal In at 2.60 Å", "from_the_defect_Å": 4.19, "in_the_perfect_film": "O at 1.92, 1.98, 2.01 and 2.02 Å; nearest metal Zn at 2.85 Å", "moved_from_there_Å": 0.1, "s_electrons_gained_in_r²SCAN": 0.06, "initial-state_shift_in_r²SCAN_eV": 0.74, "of_which_the_change_from_the_perfect_film_eV": 0.64, "shift_with_the_hole_eV": {"r²SCAN": 0.2, "LAK": 0.15, "HSE06": 0.15}}], "other_atoms_within_4_Å": {"columns": "the atom (and its neighbours), its distance from the defect in Å, its initial-state shift in r²SCAN, and the change in that from the perfect film, in eV", "rows": ["O 89 (In2Ga) 1.89 0.24 0.36", "Zn 61 (4 O) 2.37 -0.10 0.08", "O 112 (In2Ga) 2.43 0.08 0.11", "O 99 (In3Zn) 2.53 -0.15 0.10", "In 35 (5 O, was 6 O) 2.58 0.45 0.31", "Ga 44 (4 O) 2.61 -0.16 0.13", "In 39 (6 O, was 5 O) 2.68 -0.30 -0.44", "O 101 (In2Zn2, was In2Zn) 2.71 0.05 0.25", "In 34 (5 O) 2.91 0.47 0.26", "In 2 (6 O) 3.41 -0.18 0.42", "O 81 (In3Zn) 3.52 -0.07 0.14", "In 40 (6 O) 3.58 0.08 0.19", "O 122 (In2Zn2) 3.60 -0.05 0.34", "O 110 (In2Ga, was In2Zn2) 3.60 -0.35 -0.46", "O 138 (In3Zn) 3.61 0.30 0.14", "O 140 (InZn2) 3.64 -0.18 0.14", "O 152 (In3) 3.68 -0.57 -0.02", "O 111 (In2Zn) 3.83 -0.46 -0.78", "In 38 (4 O) 3.89 0.10 -0.11"]}, "initial-state_shifts_in_r²SCAN_of_the_cell's_97_O_other_than_a_hydroxyl's": {"mean_change_from_the_perfect_film_of_the_11_within_4_Å_eV": 0.03, "greatest_eV": {"here": 0.9, "at_the_same_sites_in_the_perfect_film": 0.72}, "number_over_+0.8_eV": {"here": 1, "at_the_same_sites_in_the_perfect_film": 0}}, "rough_addition_to_the_shifts_beside_the_defect_if_it_were_alone,_with_no_background_or_free_carriers,_as_a_point_charge_in_the_film's_calculated_static_permittivity_eV": -0.19, "mean_seconds_for_one_hole_on_16_vCPUs,_with_the_last_two_starting_from_r²SCAN's_orbitals": {"the start in PBEsol": 171, "r²SCAN": 265, "LAK": 377, "HSE06": 1711}, "run_times": ["r²SCAN ground state, with core levels and field gradients, in VASP, 2 runs (168 to 169 atoms): 500 to 1,169 s each on 16 vCPUs (AMD EPYC, Intel Xeon).", "single points with a core hole in r²SCAN, then LAK, then HSE06, in VASP, 3 runs (169 atoms): 2,499 to 2,541 s each on 16 vCPUs (AMD EPYC, Intel Xeon).", "LAK ground state, with core levels and field gradients, in VASP (169 atoms): 808 s on 16 vCPUs (Intel Xeon).", "HSE06 ground state, with core levels and field gradients, in VASP (169 atoms): 4,488 s on 16 vCPUs (AMD EPYC)."]}